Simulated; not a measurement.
{"material": "amorphous C₃₈Si₃₂H₃₀ at 2.002 g/cm³", "nominal_atomic_percent": {"C": 38.0, "H": 30.0, "Si": 32.0}, "how_its_cells_were_made": "Learned potentials (NEPs) cooled 6 melts of about 127 atoms (starting temperature 3400 to 3900 K) at 7.3 to 140 K/ps, at the stated density. Of several coolings of each, the amorphous one of lowest energy was annealed by the learned potential PET-MAD. The amorphous ones were 6 from the NEP fitted to PBEsol. VASP, in r²SCAN+rVV10 without spin, then relaxed each glass's atoms at 0 K. Springs hindered gas molecules from forming while it was hot. The density is an input. So fast a quench leaves far more dangling bonds than a real film has, and the composition may really crystallise or unmix.", "cell": "Number 2 of 6. One cell's values scatter about the glass's.", "atoms_in_the_cell": {"C": 48, "H": 38, "Si": 41}, "structure": {"method": "A learned potential's quench, last relaxed in r²SCAN+rVV10 by our DFT code.", "cubic_cell_side_angstrom": 11.358, "positions_angstrom": {"C": [[4.84, 5.16, 7.61], [2.85, 11.11, 6.52], [9.49, 3.35, 7.34], [7.4, 6.89, 6.3], [5.28, 6.63, 3.72], [4.94, 10.05, 2.76], [10.84, 2.0, 9.91], [3.8, 5.96, 6.8], [7.06, 5.2, 0.72], [9.46, 9.97, 0.38], [7.14, 8.42, 1.6], [0.96, 3.36, 2.91], [0.11, 10.54, 8.4], [1.59, 10.76, 5.75], [7.32, 0.3, 8.96], [0.9, 4.7, 6.37], [5.21, 10.41, 7.8], [4.61, 2.15, 7.49], [6.81, 10.99, 0.61], [1.18, 7.92, 7.2], [7.0, 8.48, 9.78], [0.46, 8.08, 4.36], [9.38, 6.95, 0.14], [8.77, 0.64, 8.43], [2.69, 8.17, 2.43], [10.17, 11.28, 5.75], [3.58, 2.21, 4.84], [7.3, 1.26, 6.19], [8.22, 2.63, 10.51], [7.11, 2.78, 2.59], [7.81, 9.74, 6.89], [9.77, 3.95, 1.47], [3.38, 8.51, 5.57], [9.38, 10.99, 10.86], [0.53, 8.3, 10.31], [3.95, 3.69, 5.06], [8.29, 5.88, 3.17], [1.0, 1.89, 7.12], [8.66, 10.82, 3.34], [6.87, 4.26, 5.89], [10.29, 6.35, 7.87], [11.05, 7.04, 4.85], [6.48, 1.72, 2.59], [7.77, 5.45, 9.06], [0.12, 6.28, 2.12], [2.6, 5.8, 4.01], [9.7, 7.69, 8.31], [9.8, 2.61, 4.69]], "H": [[10.26, 10.2, 5.56], [1.57, 3.68, 9.19], [2.93, 2.0, 3.99], [5.79, 3.83, 10.12], [2.65, 10.85, 7.58], [5.3, 10.56, 5.22], [1.37, 8.95, 10.58], [6.13, 7.84, 9.51], [9.6, 8.21, 5.65], [0.86, 7.25, 10.34], [0.01, 8.87, 1.61], [4.48, 1.59, 4.67], [3.7, 8.23, 8.41], [3.08, 7.54, 1.61], [1.15, 4.52, 7.44], [1.48, 2.86, 3.73], [4.54, 4.91, 8.62], [11.15, 0.67, 3.23], [4.41, 2.5, 8.51], [4.46, 10.6, 8.58], [6.0, 5.23, 1.02], [2.2, 1.42, 9.56], [7.06, 9.66, 6.09], [0.09, 5.08, 10.95], [4.89, 8.98, 0.01], [4.42, 6.38, 5.99], [1.16, 2.84, 1.97], [7.73, 10.93, 3.93], [3.07, 10.21, 0.61], [9.86, 1.36, 1.1], [4.27, 4.22, 2.27], [6.83, 1.08, 5.22], [4.69, 10.39, 3.77], [6.76, 8.73, 4.27], [4.38, 0.91, 1.3], [2.31, 10.88, 2.75], [9.12, 9.93, 3.8], [1.54, 11.21, 4.75]], "Si": [[9.95, 0.74, 4.13], [6.72, 5.61, 7.37], [7.71, 0.7, 10.7], [3.21, 9.91, 2.06], [10.47, 8.46, 0.11], [10.34, 0.12, 9.4], [8.61, 0.02, 6.72], [5.17, 3.67, 6.48], [2.98, 1.59, 6.55], [7.18, 4.25, 10.43], [8.01, 4.31, 2.06], [10.55, 5.53, 0.69], [1.54, 8.92, 5.64], [4.26, 4.96, 3.57], [5.6, 0.24, 1.84], [8.45, 7.19, 9.68], [6.37, 9.19, 0.05], [8.13, 10.11, 1.67], [0.84, 7.93, 2.57], [11.11, 3.12, 6.32], [9.27, 2.34, 8.91], [8.62, 8.12, 6.76], [4.32, 10.04, 6.21], [1.28, 5.17, 3.0], [9.83, 2.52, 0.15], [0.17, 6.45, 6.59], [7.0, 6.0, 4.77], [2.65, 4.91, 5.68], [6.01, 0.85, 7.6], [8.22, 2.94, 5.94], [7.94, 6.78, 1.4], [0.3, 0.11, 6.85], [10.17, 5.94, 3.6], [10.48, 3.63, 3.27], [0.02, 8.74, 8.51], [6.85, 9.88, 8.46], [3.52, 7.43, 4.05], [9.23, 5.01, 8.02], [1.09, 2.26, 9.02], [5.98, 8.39, 3.05], [3.04, 7.6, 7.23]]}}, "density": {"method": "It's an input.", "g_per_cm3": 2.0}, "pressure": {"method": "The static pressure at that density, in r²SCAN+rVV10 by our DFT code.", "known_error": "It was within 1.5 GPa of VASP's in 19 films. It depends on the quench, and isn't a prediction of a deposited film's stress.", "gpa": -2.1}, "thermal_conductivity": {"method": "Calculated by the harmonic theory of Allen and Feldman, in r²SCAN+rVV10 without spin, by our plane-wave PAW DFT code. That relaxed the cell's atoms again at its volume, to 0.003 eV/Å, and found its force constants by perturbation theory, at 500 eV and the k-point (¼, ¼, ¼). They were interpolated to 4×4×4 wavevectors, with the long-ranged forces of the Born charges. A mode's diffusivity sums its couplings to the others by the heat flux, and we gave that sum's delta function a Gaussian's standard deviation of 1.8 meV, which is four spacings of the lower half of the modes. The modes have Bose–Einstein statistics, and the structure is frozen at every temperature. Anharmonicity, the long free paths of sound waves, any electrons' heat and a film's interfaces are left out.", "known_error": "It failed its check, and can read far too low. For 17 films of silicon nitride, silicon and carbon at room temperature, it gave a median 0.7 of the measured value, and 0.4 to 1.0 for eight in ten. It told them apart no better than one constant does. Hydrogenated silicon came out at a third of the measured value, and a bulk diamond-like carbon at under a tenth. Three carbon films read 0.8 to 1.5 at room temperature, and 0.4 to 0.9 at 100 K.", "cautions": ["Some of these results are doubtful; see the notes after them."], "at_300_k_w_per_m_k": 0.757, "along_x_y_and_z_at_300_k_w_per_m_k": [0.714, 0.939, 0.617], "by_temperature_w_per_m_k": {"100 K": 0.329, "150 K": 0.492, "200 K": 0.61, "250 K": 0.695, "300 K": 0.757, "400 K": 0.837, "500 K": 0.884, "600 K": 0.913}, "notes_on_the_results": {"cautions": ["In this cell, halving or doubling the Gaussian changes the value at 100 K by 15%."]}}, "dielectric_response": {"method": "Perturbation theory in r²SCAN+rVV10 by our DFT code, on a shifted 2×2×2 mesh, with the ions' part from the harmonic modes at Γ. One soft mode can dominate that part in a cell.", "known_error": "These weren't checked against measurements, and defect levels in a quenched cell's gap can inflate them. In 16 cells the electronic constant was a median 7% above that of a method in VASP, and the static one 11%.", "electronic_dielectric_constant": 5.29, "static_dielectric_constant": 7.72, "mean_born_charges_e": {"C": -1.84, "H": -0.22, "Si": 2.35}}, "run_times": ["r²SCAN+rVV10 relaxation, perturbation theory with a field and Allen–Feldman sums in our DFT code (127 atoms): 817 s on 16 vCPUs (AMD EPYC)."]}